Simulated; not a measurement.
{"property": "capture of carriers at a defect's level", "host": "α-quartz SiO₂", "formula": "SiO2", "space_group": "P3_221", "defect": "Zn on a site of Si", "symbol": "Zn_Si", "level": "(0/-1)", "series": ["Capture at the levels of Zn_Si in α-quartz SiO₂", "Capture at the (0/-1) level of Zn_Si in α-quartz SiO₂, alone and with a neighbouring defect", "Capture at the (0/-1) level of defects on a site of Si in α-quartz SiO₂", "Capture at the (0/-1) level of Zn on a cation's site, in several hosts"], "method": "Every value is calculated by DFT, and not measured, in our plane-wave PAW DFT code. Each is under its method's name: the screened hybrid HSE06; DD-r²SCAN, which is r²SCAN with a share of 1/ε∞ = 0.417 of unscreened exact exchange; the middle-range hybrid HISS; or plain r²SCAN, whose gap is too narrow. The cell has 144 sites, on r²SCAN's lattice, with one mean-value k-point and smooth cutoffs centred on 510 eV (HSE06 and HISS) and 540 eV (DD-r²SCAN and r²SCAN). Each charge's start came from a search of many sites, shapes and spins in r²SCAN and HSE06. HSE06 relaxed those starts. To find two states that a downhill path joins, one charge's structure is then given the other charge and relaxed. Each method relaxed both states at those spins, and followed each along the line through the minima, with closed shells kept unpolarised. Lower electronic states were searched for at both minima's structures, and not at the other points. The points take a looser SCF tolerance than the default, which moved a test's energy by under 0.2 meV. Where the carrier leaves its orbital on the defect, the difference of the two curves is extended as a straight line. Levels have Kumagai and Oba's correction (Phys. Rev. B 89, 195205), and count from that method's own band edges. The ions beyond the cell are added, as a second vibration that a point charge displaces, to the relaxation energies, Huang–Rhys factors, light, barriers and cross-sections. Cross-sections follow Alkauskas, Yan and Van de Walle (Phys. Rev. B 90, 075202), on each method's anharmonic curves. All take HSE06's electron–phonon coupling with the bands within 26 meV of the edge, uncorrected for the cell's charge, and a point charge's Sommerfeld factor at HSE06's harmonic mean mass. That analysis is by our own code. There is no spin–orbit coupling, dispersion term, vibrational entropy or narrowing of the gap by vibrations.", "lab_check": {"result": "This kind missed most of the marks that were set before it was compared with measurements. Only its levels passed. The figures are HSE06's, mostly for Si, Ge and GaN, and no gate oxide or silicon nitride was checked.", "levels": "Passed in HSE06 and DD-r²SCAN, and missed in the other two. 55 of 57 were found, and missed by 0.13 eV on average (10% of the gap), and by up to 0.67. DD-r²SCAN's missed by 0.13, HISS's by 0.18 and r²SCAN's by 0.28. Differences within a host missed by 0.14 eV, which is 90% of their mean size, though those over 0.2 eV had the right sign in 93% of pairs. The only three in oxides (Ga₂O₃ and ZnO) were all about 0.4 eV too shallow (34 to 71% of their depth). HSE06's gaps of GaN and AlN are 8% too narrow, and the other hybrids' 5 to 16% too wide. Oxides' gaps may be further off.", "relaxation_energies": "Missed. 20 were too large by 0.17 eV on average (53% of the measured mean), as an offset and not a factor, and the other hybrids' were larger still. In GaN about 0.07 eV of that comes from how the measured ones are defined. Changes within a host were good to 28%, and those over 0.1 eV had the right sign in 96% of pairs. Ten phonon energies were 37% too low, largely as they leave out the ions beyond the cell.", "light": "Missed. All 16 energies were too low, by 0.45 eV on average (17%; DD-r²SCAN's missed by 12% and HISS's by 11%) and by up to 1.3 in ZnO, though changes over 0.2 eV within a host all had the right sign. Ten widths in GaN were within 11% on average, but their order was unreliable.", "cross_sections": "Missed badly. 30 of 44 got a value. The 16 that release under three times their relaxation energy were off by a median factor of 10, and by up to 10⁵. The other 14 were off by a median factor of about 6,000, and by up to 10¹⁰ or more, nearly all too low, as were all 7 at attractive centres.", "barriers": "Missed. The cross-sections' own had a value for only 11, which missed by 0.02 eV on average, or as much as their size. Of the 16 classical barriers on the curves, 8 were under 0.1 eV, and the rest were 0.12 to 2.3 eV. So a high barrier or a small cross-section here doesn't show that the real capture is slow."}, "known_error": "A random sample, of 69 levels of 25 defects, was repeated in HSE06 in a cell about twice as large, at one k-point. In gaps over 2 eV the levels moved by 0.3% of the gap on average, the relaxation energies by 1.5% of their mean and the barriers by 5% of theirs. In narrower gaps those were 1.3%, 7% and 27%, the last mostly in a few cases. Cross-sections typically moved under twofold, but at worst by over 10⁵ (in Ge). By the later, fuller set of those repeats, about one in nine distances between the minima, and one in seven Huang–Rhys factors, moved by 10% or more. Searching 26 crossings in all coordinates changed their barriers by about 20% of their mean, and lowered 5 by over 0.1 eV. In a small cell, VASP's HSE06 repeated 172 sums of the two relaxation energies to 0.3% of their mean in the wider gaps, and to 0.5% in the narrower. In one more it ended in another electronic state, and was 55% higher. A barrier that rests on an extended curve is rough. Searching 47 defects again, with three times the random moves, found a state that was over 0.1 eV lower at 5 of their 154 stable charges (3%), all in oxides.", "definitions": "Q is the mass-weighted distance along the straight line from the higher charge's minimum (x = 0) to the lower's (x = 1). A charge's relaxation energy is its energy at the other's structure above its own minimum. Its phonon energy is from the cell's curvature along Q about that minimum, and its Huang–Rhys factor counts the phonons in its relaxation. A barrier on the curves is the least classical energy at which the two states meet, with the carrier at its band's edge. Tunnelling or a crossing off the line can make a real activation energy far lower, and a repulsive centre's field adds to it. Marcus's is (released − λ)²/4λ, for the mean relaxation energy λ, where the two are within twofold. A capture is inverted if it releases more than the final charge's relaxation energy. Light's energies are vertical ones, between the level and that band's edge. They're given where they lie in the gap and both charges keep the carrier on the defect, and don't show that it glows. A width is at half height, for a Gaussian. It takes one vibration along the line for all those in the cell, and so is narrower than they would give wherever soft and stiff ones both take part. A cross-section is for direct capture by many phonons alone, into one final structure, and is the coefficient over √(3kT/m), with the density-of-states mass. It leaves out capture through excited or hydrogen-like states, other vibrations, Auger capture and light, so a real one can be far larger. The carrier is taken to be in its band, though many oxides trap holes by themselves. A host's atom between the sites, with an empty site beside it, has sometimes just swung aside by about 1 Å, with its bonds whole. A small v is a vacancy.", "notes_with_values_in_HSE06_unless_they_name_another_method": ["Some of these results are doubtful; see the notes after them."], "band_gap_eV": {"HSE06": 7.82, "DD-r²SCAN": 10.58, "HISS": 8.97, "r²SCAN": 6.61}, "level_above_valence_band_eV": {"HSE06": 2.28, "DD-r²SCAN": 3.68, "HISS": 2.95, "r²SCAN": 0.78}, "distance_between_the_minima_u½Å": {"HSE06": 11.93, "DD-r²SCAN": 11.83, "HISS": 11.67, "r²SCAN": 11.78}, "longest_move_of_an_atom_Å": {"HSE06": 1.21, "DD-r²SCAN": 1.16, "HISS": 1.16, "r²SCAN": 1.17}, "part_of_each_relaxation_energy_from_ions_beyond_the_cell_eV": 0.33, "states": [{"charge": 0, "net_spin_μB": 0, "structure_in_HSE06": "One Zn lies 0.73 Å from a 4-fold site of Si, with 4 O at 1.76 to 2.26 Å. Of the host's other atoms, these have drawn together: O–O from 2.65 to 1.46 Å.", "relaxation_energy_eV": {"HSE06": 1.76, "DD-r²SCAN": 3.59, "HISS": 3.27, "r²SCAN": 0.43}, "phonon_energy_meV": {"HSE06": 43, "DD-r²SCAN": 52, "HISS": 54, "r²SCAN": 39}, "Huang_Rhys_factor": {"HSE06": 36.0, "DD-r²SCAN": 65.0, "HISS": 57.0, "r²SCAN": 5.3}}, {"charge": -1, "net_spin_μB": 1, "structure_in_HSE06": "One Zn lies on a 4-fold site of Si, with 4 O at 1.84 to 1.86 Å.", "relaxation_energy_eV": {"HSE06": 5.22, "DD-r²SCAN": 5.84, "HISS": 5.74, "r²SCAN": 5.25}, "phonon_energy_meV": {"HSE06": 19, "DD-r²SCAN": 18, "HISS": 18, "r²SCAN": 20}, "Huang_Rhys_factor": {"HSE06": 260.0, "DD-r²SCAN": 300.0, "HISS": 300.0, "r²SCAN": 240.0}}], "electron_capture": {"reaction": "Zn_Si(0) + e⁻ → Zn_Si(-1)", "centre": "neutral", "energy_released_eV": {"HSE06": 5.55, "DD-r²SCAN": 6.9, "HISS": 6.02, "r²SCAN": 5.83}, "barrier_rests_on_an_extended_curve_in": "DD-r²SCAN and r²SCAN", "barrier_on_the_curves_eV": {"HSE06": 0.01, "DD-r²SCAN": 0.07, "HISS": 0.0, "r²SCAN": 0.02}, "Marcus's_barrier_eV": {"DD-r²SCAN": 0.25, "HISS": 0.13}, "emitted_light_eV": {"HSE06": 0.33, "DD-r²SCAN": 1.06, "HISS": 0.28, "r²SCAN": 0.58}, "absorbed_light_that_frees_the_carrier_eV": {"HSE06": 7.31, "DD-r²SCAN": 10.49, "r²SCAN": 6.26}, "doubts_on_the_cross_section": "A value over 8.7e-14 cm² passes what s-wave scattering allows at 300 K, so it only shows that the capture is very fast.", "direct_multiphonon_cross_section_at_300_K_cm²": {"HSE06": 1.2e-13, "r²SCAN": 7.7e-14}, "in_HSE06": {"coupling_eV_per_u½Å": 0.036, "coupling_taken_at": "Zn_Si(-1)", "Sommerfeld_factor_at_300_K": 1.0, "coefficient_at_300_K_cm³_per_s": 2.1e-06, "cross_section_cm²": {"150 K": 1.8e-13, "450 K": 9.4e-14}, "its_activation_energy_near_300_K_eV": -0.02}}, "hole_capture": {"reaction": "Zn_Si(-1) + h⁺ → Zn_Si(0)", "centre": "attractive", "energy_released_eV": {"HSE06": 2.28, "DD-r²SCAN": 3.68, "HISS": 2.95, "r²SCAN": 0.78}, "barrier_on_the_curves_eV": {"HSE06": "not found, as the level stops moving", "DD-r²SCAN": 0.0, "HISS": 0.06, "r²SCAN": 0.09}, "Marcus's_barrier_eV": {"DD-r²SCAN": 0.06, "HISS": 0.13}, "emitted_light_eV": {"HSE06": 0.52, "DD-r²SCAN": 0.09, "r²SCAN": 0.35}, "absorbed_light_that_frees_the_carrier_eV": {"HSE06": 7.49, "DD-r²SCAN": 9.52, "HISS": 8.69, "r²SCAN": 6.03}, "no_cross_section": "No usable electron–phonon coupling was obtained."}, "agreement_between_methods": {"the_level_lies": {"in the gap's lower half": "HSE06, DD-r²SCAN, HISS and r²SCAN"}, "the_lower_barrier_on_the_curves_is": {"the hole's": "DD-r²SCAN", "the electron's": "HISS and r²SCAN"}, "the_electron's_capture_is": {"inverted": "HSE06, DD-r²SCAN, HISS and r²SCAN"}, "the_hole's_capture_is": {"inverted": "HSE06, DD-r²SCAN and r²SCAN", "not inverted": "HISS"}, "range_of_λ_among_the_hybrids_as_percent_of_its_mean": 29}, "atoms_in_HSE06": {"orbital_that_takes_the_carrier": "By Löwdin's projections at x = 0.5 and one k-point, which can make like atoms differ, it has 32% on O4 (mostly p), 32% on O3 (mostly p), 8% on O1 (mostly p) and 8% on O2 (mostly p), and 1% on the half of the atoms that is furthest from the defect.", "bonds_and_near_distances_that_change_most_Å_from_0_to_-1": ["O3–O4 1.458 → 2.953", "O4–Zn1 2.264 → 1.844", "O3–Zn1 2.162 → 1.862", "Si1–O4 1.720 → 1.581", "Si2–O3 1.701 → 1.583", "O1–Zn1 1.760 → 1.843"], "columns": "atom | place at x = 0, in Å from the defect's middle | move to x = 1, in Å | moments at x = 0 and 1, in μB | Bader charges likewise", "nearest_atoms": ["Zn1 | 0.00 0.00 0.00 | 0.49 -0.43 -0.24 | 0.00 0.17 | 1.36 1.51", "O1 | 0.09 1.18 -1.30 | -0.41 -0.05 0.53 | 0.00 0.18 | -1.50 -1.42", "O2 | -0.53 -0.99 1.39 | 0.05 -0.06 -0.16 | 0.00 0.18 | -1.49 -1.42", "O3 | 1.15 -1.68 -0.71 | -0.68 0.10 -0.99 | 0.00 0.19 | -0.82 -1.41", "O4 | 2.13 -0.74 -0.18 | 0.13 0.43 0.45 | 0.00 0.19 | -0.84 -1.41", "Si1 | 2.97 -1.00 1.31 | 0.08 0.19 0.25 | 0.00 0.01 | 3.33 3.33", "Si2 | 1.75 -2.75 -1.90 | -0.28 0.01 -0.20 | 0.00 0.01 | 3.33 3.33"]}, "curves_in_HSE06": {"columns": "x | Q in u½Å | the cell's energy in eV above its own minimum, of Zn_Si(0) | of Zn_Si(-1). Brackets mark a point that the curve leaves out, as one charge's electrons are changing their state there or before it, and a dash one that wasn't obtained.", "points": ["-0.25 | -2.92 | 2.623 | –", "-0.19 | -2.24 | 1.426 | –", "-0.13 | -1.55 | 0.625 | –", "-0.08 | -0.95 | 0.215 | (6.176)", "0.00 | 0.00 | 0.000 | 4.883", "0.10 | 1.19 | 0.245 | 3.151", "0.20 | 2.39 | 0.802 | 2.000", "0.30 | 3.58 | 1.444 | 1.326", "0.40 | 4.77 | 1.872 | 0.958", "0.50 | 5.96 | 2.011 | 0.755", "0.60 | 7.16 | 1.932 | 0.612", "0.70 | 8.35 | 1.743 | 0.443", "0.80 | 9.54 | 1.548 | 0.236", "0.90 | 10.73 | 1.426 | 0.065", "1.00 | 11.93 | 1.426 | 0.000", "1.15 | 13.70 | 1.699 | 0.159", "1.29 | 15.36 | 2.274 | 0.606", "1.44 | 17.11 | 3.242 | 1.422", "1.58 | 18.82 | (4.564) | 2.630"]}, "host_crystal": {"primitive_cell_Å": ["4.9192 0.0000 0.0000", "-2.4596 4.2602 0.0000", "0.0000 0.0000 5.4160"], "supercell_matrix": [[-2, 1, 0], [-2, -3, 0], [2, 1, 2]], "nearest_image_Å": 13, "means_over_directions_in_r²SCAN": {"optical_permittivity": 2.4, "static_permittivity": 4.5, "mean_longitudinal_optical_phonon_meV": 124}, "masses_of_one_band_and_valley_in_HSE06": {"electron": {"density_of_states": 0.49, "harmonic_mean": 0.49}, "hole": {"density_of_states": 4.2, "harmonic_mean": 3.0}}}, "notes_on_the_results": {"notes_with_values_in_HSE06_unless_they_name_another_method": ["In r²SCAN the search's lowest Zn_Si(0) had a net spin of 2 μB, but that method's values here are at HSE06's spin.", "At the other charge's structure Zn_Si(0) has a lower electronic state than the one whose values are given: by 0.58 eV in HSE06 (net spin 2 μB), 2.39 eV in DD-r²SCAN (net spin 2 μB), 1.88 eV in HISS (net spin 2 μB) and 0.25 eV in r²SCAN (net spin 2 μB).", "In HSE06 the level stops moving along the line before it reaches the valence band. An excited state, which an extended curve may follow, or other motions could still take it there, so this doesn't show that holes are captured slowly.", "In HSE06 and r²SCAN a curve has a hump between the minima, so the straight line is a poor path, and its barriers, phonon energies and cross-sections may be far off.", "In DD-r²SCAN and HISS an atom ended over 0.25 Å from its start, so the values are for another structure than HSE06's.", "In DD-r²SCAN and HISS an atom moves by over 0.6 Å, so one straight vibration describes the change only roughly.", "A level that involves a strongly relaxed state can depend on the cell. "]}, "run_times": ["HSE06 relaxation and search for lower electronic states in our DFT code, 3 runs (144 atoms): 19 to 30 s each on one H200.", "HSE06 in our DFT code: both charges' relaxations, the points of both curves, and the searches for lower electronic states (144 atoms): 232 s on one H200.", "HSE06 relaxation of the perfect supercell, and band edges in the primitive cell, in our DFT code (144 atoms): 15 s on one H200.", "HSE06 electron–phonon couplings with the band edges in our DFT code (144 atoms): 112 s on one H200.", "DD-r²SCAN in our DFT code: both charges' relaxations, the points of both curves, and the searches for lower electronic states (144 atoms): 363 s on one H100.", "DD-r²SCAN relaxation of the perfect supercell, and band edges in the primitive cell, in our DFT code (144 atoms): 14 s on one H200.", "HISS in our DFT code: both charges' relaxations, the points of both curves, and the searches for lower electronic states (144 atoms): 320 s on one H200.", "HISS relaxation of the perfect supercell, and band edges in the primitive cell, in our DFT code (144 atoms): 24 s on one H200.", "r²SCAN in our DFT code: both charges' relaxations, the points of both curves, and the searches for lower electronic states (144 atoms): 635 s on 32 vCPUs (AMD EPYC).", "r²SCAN relaxation of the perfect supercell, and band edges in the primitive cell, in our DFT code (144 atoms): 10 s on 32 vCPUs (AMD EPYC)."]}